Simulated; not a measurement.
{"subject": "A step of wet etching: the Ge–Si bond of GeH₂(SiH₃)–SiH₃, attacked in water by H₂O₂, as an oxidant, with 6 further water molecules", "context": "The cluster is a free molecule that stands for one site of SiGe, with no lattice to hold it. The etchant is met in peroxide baths. Clusters and etchants are crossed systematically, so this needn't be a workable etch, and one step's rate isn't a film's etch rate.", "cluster_smiles": "[SiH3][GeH2:1][SiH3:2]", "etchant_smiles": "[OH:3][OH:4]", "numbered_atoms": "1 is the centre, 2 leaves it, and 3 or an atom like it attacks, and parts from 4. Protons on N, O, S and halogens are free to move, so the names are of the starting forms.", "total_charge": 0, "method": {"search": "A learned potential (OrbMol-v2), with a correction for the solvent that we fitted to DFT, searched at random for the complexes, intermediates and saddles, with protons passing directly or by way of the other molecules. It kept only paths on which the named etchant breaks the named bond, though a water may bind the centre too, and which leave the cluster's other bonds whole. So an attack by another of the molecules, on another bond or on a capping group may be faster. Most of that search ran on a quicker network that we taught to copy the potential, which then refined the lowest. All structures are closed shells, so no path by way of radicals, or of the solid's own electrons and holes, was searched.", "structures_and_vibrations": "B3LYP-D4 in PySCF, in a C-PCM continuum of water with SMD's radii (but at least 2 Å for metals), then converged the lowest candidates, followed each saddle downhill to both its ends by relaxations in short steps, and gave the vibrations, by differences of its forces. Its basis is def2-SVP on H to F, and def2-TZVP on heavier atoms without the main groups' f functions, with diffuse functions on N, chalcogens and halogens. Every structure, vibration and energy here is from DFT or beyond. ", "energies": "Final energies are single points by PySCF, in the def2-TZVPD basis with density fitting, in SMD's continuum of water at 25 °C, with SMD18's radii for Br and I and at least 2 Å for each metal. Elements past Kr have def2's scalar-relativistic core potentials, and there is no other relativity, no spin–orbit coupling and no counterpoise correction. The second continuum is C-PCM, with 1.2 times the van der Waals radii (1.32 Å for H, and at least 2.4 Å for metals) and no surface tensions. The values in a vacuum are on the same structures. There most ions with two or more negative charges don't bind their last electrons, which only the basis holds in. CCSD(T) is a composite estimate of its basis limit in a vacuum, with ωB97M-V's solvation energy added: Hartree–Fock in quadruple zeta, MP2's correlation extrapolated from triple and quadruple zeta (both by PySCF), and Psi4's DLPNO-CCSD(T) less its local MP2 in triple zeta, with its normal cut-offs, but for a tight one on pairs and looser ones on triples. The bases are jun-cc-pV(n+d)Z for H, B to F and Al to Cl, cc-pwCVnZ for the d block, and aug-cc-pwCVnZ less its highest diffuse shell for the heavier p block, with core potentials from Cu on. The d block's outer cores and the heavier p block's d shells are correlated, and other cores are frozen. On 14 small reactions of ours, the local approximation was 0.014 eV (0.6% of their mean size) from canonical CCSD(T) on average, and at most 0.04 eV (3%), and bound every complex a little too weakly.", "charges_and_bond_orders": "Charges, Wiberg's bond orders (both in intrinsic atomic orbitals) and frontier levels are ωB97M-V's in SMD. Atoms are numbered by their lines in that point's own structure, and angles are in degrees.", "free_energies": "A free energy adds to each method's energy the zero-point and thermal terms of a rigid rotor and harmonic oscillator, with Grimme's free-rotor entropy for soft modes, at 1 mol/L. Each state is the lowest arrangement that was found for it, with no symmetry number or entropy of conformers, so values are for one bond. Changes of conformer and of hydrogen bonds, the moves of protons away from an intermediate's centre or within the reactants' and products' complexes, and a metal's uptake of water are all taken to be fast.", "barriers_and_rates": "The barrier is the largest rise in free energy along the path, from the separate reactants, their complex, or any intermediate that is reached before that rise's top. B3LYP-D4, with estimated thermal terms, judges which minima off the path are so reached. But where such a minimum seemed deep enough to raise the barrier, and its way in lay within about 30 kJ/mol of that top, ωB97M-V at 25 °C settles it for all methods. Every method's barrier is along the path that is lowest by ωB97M-V, which needn't be its own lowest. Rates are Eyring's, with no tunnelling or recrossing. The continuum is that of pure water at 25 °C at every temperature, which is a rough stand-in for a hot or concentrated bath, and its own entropy is counted in the energy. Bringing molecules together costs a gas's entropy here, so a barrier from the separate reactants probably grows too fast with temperature, by roughly 15 kJ/mol in 100 K, and these rates give no reliable activation energy."}, "known_errors": "These calculations missed their check against measurements, in every method. On 31 measured rates of molecules in water, ωB97M-V's barriers are 13 kJ/mol (17%) off on average, which is over a hundredfold in rate. It orders 49 of 53 clearly different pairs of molecules' rates rightly, but its differences are about as far off as the measured ones are large. Against 19 etch rates of Si, Ge and their compounds, each taken as one site's barrier, it's 27 kJ/mol (30%) off, and orders only 16 of 21 clear pairs rightly, so it doesn't predict selectivities. Its 22 activation energies are 30 kJ/mol (51%) too low on average. No molecule tested an oxidation, fluoride's attack on Si, or any bond of Si or Ge but Si–O, and nothing tested HfO₂, ZrO₂, a low-k film or any III–V compound but AlN. For bonds of Ge, ωB97M-V rightly makes SiGe slower than Si in TMAH, but with a barrier 40 kJ/mol (46%) too high. That of Ge in H₂O₂ is 57 (83%) too high, which wrongly makes it slower than Si there, though it really etches far faster. In our oxidations by peroxides, ωB97M-V is on average 14 kJ/mol (about 12% of the barrier) above CCSD(T) at 100 highest saddles whose O–O is over 1.7 Å, by up to 49, but on average level with it at 292 shorter ones. So a barrier with a long O–O is probably too high, and its choice between two mechanisms with unlike O–O lengths is unreliable. The products' complex is the lowest oxidised form that was found, which may lie further steps beyond the last saddle. In our own tests, three new searches in place of the one, with an earlier and less thorough way of following them up, moved 102 barriers by 4 kJ/mol (6%) on average, 13 of them by over 10, and by at most 26. Converging and vibrating the structures again in a triple-zeta basis on every atom moved 21 smaller cases' barriers by 1.2 kJ/mol (1.4%) on average, and by at most 4. The forces leave out the grid's response. Adding it, on a finer grid, moved 34 structures' free energies by 0.3 kJ/mol on average (0.4% of a typical barrier), and by at most 3.", "separate_reactants": {"about": "The zero of every level is the cluster alone at 1 mol/L, and the etchant together with its waters at 1 mol/L, each in the continuum.", "cluster": {"centre": "Ge2", "centre's_charge": 0.05, "centre's_neighbours": [{"atoms": "Ge2–Si3", "group": "SiH₃, which leaves", "length_ang": 2.391, "bond_order": 1.0, "charge": 0.44}, {"atoms": "Ge2–Si1", "group": "SiH₃", "length_ang": 2.391, "bond_order": 1.0, "charge": 0.44, "angle_from_the_leaving_atom": 111}, {"atoms": "Ge2–H7", "group": "H", "length_ang": 1.545, "bond_order": 0.97, "charge": -0.07, "angle_from_the_leaving_atom": 109}, {"atoms": "Ge2–H8", "group": "H", "length_ang": 1.545, "bond_order": 0.97, "charge": -0.07, "angle_from_the_leaving_atom": 109}], "highest_filled_eV": -9.633, "lowest_empty_eV": 1.108}, "etchant_with_its_waters": {"molecules": "H₂O₂ + 6 H₂O", "highest_filled_eV": -10.468}}, "mechanism": "oxidation in several steps", "lowest_path_found": [{"point": "the reactants' complex", "molecules": "GeSi₂H₈ + H₂O₂ + 6 H₂O", "free_energy_at_25_C_kJ_per_mol": {"ωB97M-V": 27.2, "PBE0-D3(BJ)": 27.3, "r²SCAN-D4": 27.1, "LC-ωPBE-D3(BJ)": 26.7, "ωB97M-V in C-PCM": 34.3}, "energy_without_thermal_terms_by_ωB97M-V_kJ_per_mol": -22.6, "centre": "Ge2", "centre's_charge": 0.05, "centre's_neighbours": [{"atoms": "Ge2–Si3", "group": "SiH₃, which leaves", "length_ang": 2.391, "bond_order": 1.0, "charge": 0.43}, {"atoms": "Ge2–Si1", "group": "SiH₃", "length_ang": 2.391, "bond_order": 1.0, "charge": 0.43, "angle_from_the_leaving_atom": 111}, {"atoms": "Ge2–H15", "group": "H", "length_ang": 1.54, "bond_order": 0.97, "charge": -0.07, "angle_from_the_leaving_atom": 110}, {"atoms": "Ge2–H16", "group": "H", "length_ang": 1.547, "bond_order": 0.97, "charge": -0.07, "angle_from_the_leaving_atom": 109}]}, {"point": "saddle 1", "what": "Between the two ends of its descents, Si3–O4 forms.", "unstable_mode_per_cm": "52i", "that_mode_mostly_changes": ["Si3–O4"], "free_energy_at_25_C_kJ_per_mol": {"ωB97M-V": 96.7, "PBE0-D3(BJ)": 88.8, "r²SCAN-D4": 80.2, "LC-ωPBE-D3(BJ)": 96.0, "ωB97M-V in C-PCM": 103.7}, "energy_without_thermal_terms_by_ωB97M-V_kJ_per_mol": 40.7, "centre": "Ge2", "centre's_charge": 0.04, "centre's_neighbours": [{"atoms": "Ge2–Si3", "group": "SiH₃(O), which leaves", "length_ang": 2.393, "bond_order": 0.97, "charge": 0.48}, {"atoms": "Ge2–Si1", "group": "SiH₃", "length_ang": 2.393, "bond_order": 1.0, "charge": 0.43, "angle_from_the_leaving_atom": 110}, {"atoms": "Ge2–H15", "group": "H", "length_ang": 1.544, "bond_order": 0.96, "charge": -0.08, "angle_from_the_leaving_atom": 115}, {"atoms": "Ge2–H16", "group": "H", "length_ang": 1.55, "bond_order": 0.96, "charge": -0.08, "angle_from_the_leaving_atom": 109}], "other_changing_bonds": [{"atoms": "Si3–O4", "length_ang": 2.398, "bond_order": 0.14}]}, {"point": "intermediate 1", "what": "an intermediate with the bond whole", "molecules": "GeSi₂H₉O₂⁻ + H₃O⁺ + 5 H₂O", "free_energy_at_25_C_kJ_per_mol": {"ωB97M-V": 90.8, "PBE0-D3(BJ)": 84.1, "r²SCAN-D4": 74.6, "LC-ωPBE-D3(BJ)": 92.7, "ωB97M-V in C-PCM": 99.1}, "energy_without_thermal_terms_by_ωB97M-V_kJ_per_mol": 33.4, "centre": "Ge2", "centre's_charge": 0.01, "centre's_neighbours": [{"atoms": "Ge2–Si3", "group": "SiH₃(O), which leaves", "length_ang": 2.411, "bond_order": 0.93, "charge": 0.54}, {"atoms": "Ge2–Si1", "group": "SiH₃", "length_ang": 2.393, "bond_order": 1.01, "charge": 0.43, "angle_from_the_leaving_atom": 110}, {"atoms": "Ge2–H15", "group": "H", "length_ang": 1.551, "bond_order": 0.96, "charge": -0.08, "angle_from_the_leaving_atom": 109}, {"atoms": "Ge2–H16", "group": "H", "length_ang": 1.548, "bond_order": 0.96, "charge": -0.09, "angle_from_the_leaving_atom": 118}]}, {"point": "saddle 2", "what": "Between the two ends of its descents, Ge2–Si3 breaks.", "unstable_mode_per_cm": "64i", "that_mode_mostly_changes": ["Ge2–Si3"], "free_energy_at_25_C_kJ_per_mol": {"ωB97M-V": 124.8, "PBE0-D3(BJ)": 120.7, "r²SCAN-D4": 103.1, "LC-ωPBE-D3(BJ)": 148.1, "ωB97M-V in C-PCM": 137.8}, "energy_without_thermal_terms_by_ωB97M-V_kJ_per_mol": 69.4, "centre": "Ge2", "centre's_charge": -0.34, "centre's_neighbours": [{"atoms": "Ge2–Si3", "group": "SiH₃(O), which leaves", "length_ang": 2.979, "bond_order": 0.29, "charge": 0.87}, {"atoms": "Ge2–Si1", "group": "SiH₃", "length_ang": 2.428, "bond_order": 1.02, "charge": 0.37, "angle_from_the_leaving_atom": 149}, {"atoms": "Ge2–H15", "group": "H", "length_ang": 1.59, "bond_order": 0.95, "charge": -0.13, "angle_from_the_leaving_atom": 95}, {"atoms": "Ge2–H16", "group": "H", "length_ang": 1.587, "bond_order": 0.96, "charge": -0.13, "angle_from_the_leaving_atom": 109}]}, {"point": "intermediate 2", "what": "an intermediate with the bond broken and nothing in its place", "molecules": "SiH₄O₂ + GeSiH₅⁻ + H₃O⁺ + 5 H₂O", "free_energy_at_25_C_kJ_per_mol": {"ωB97M-V": 99.0, "PBE0-D3(BJ)": 100.6, "r²SCAN-D4": 89.6, "LC-ωPBE-D3(BJ)": 119.0, "ωB97M-V in C-PCM": 110.8}, "energy_without_thermal_terms_by_ωB97M-V_kJ_per_mol": 47.7, "centre": "Ge2", "centre's_charge": -0.44, "centre's_neighbours": [{"atoms": "Ge2–Si3", "group": "SiH₃(O), which leaves", "length_ang": 4.501, "bond_order": 0, "charge": 1.0}, {"atoms": "Ge2–Si1", "group": "SiH₃", "length_ang": 2.425, "bond_order": 1.04, "charge": 0.36, "angle_from_the_leaving_atom": 67}, {"atoms": "Ge2–H15", "group": "H", "length_ang": 1.59, "bond_order": 0.96, "charge": -0.13, "angle_from_the_leaving_atom": 132}, {"atoms": "Ge2–H16", "group": "H", "length_ang": 1.59, "bond_order": 0.95, "charge": -0.13, "angle_from_the_leaving_atom": 129}]}, {"point": "saddle 3", "what": "Between the two ends of its descents, Ge2–O4 forms, O4–O5 breaks and H27 moves from O8 to O5.", "unstable_mode_per_cm": "52i", "that_mode_mostly_changes": ["Ge2–O4"], "free_energy_at_25_C_kJ_per_mol": {"ωB97M-V": 124.8, "PBE0-D3(BJ)": 123.3, "r²SCAN-D4": 103.8, "LC-ωPBE-D3(BJ)": 149.9, "ωB97M-V in C-PCM": 133.7}, "energy_without_thermal_terms_by_ωB97M-V_kJ_per_mol": 73.4, "centre": "Ge2", "centre's_charge": -0.36, "centre's_neighbours": [{"atoms": "Ge2–Si3", "group": "SiH₃(O), which leaves", "length_ang": 3.071, "bond_order": 0.23, "charge": 0.91}, {"atoms": "Ge2–Si1", "group": "SiH₃", "length_ang": 2.427, "bond_order": 1.02, "charge": 0.36, "angle_from_the_leaving_atom": 149}, {"atoms": "Ge2–O4", "group": "O(O)(Si)", "length_ang": 3.047, "bond_order": 0.06, "charge": -0.54, "hydrogen_bonds_accepted": 1, "angle_from_the_leaving_atom": 33}, {"atoms": "Ge2–H15", "group": "H", "length_ang": 1.587, "bond_order": 0.96, "charge": -0.13, "angle_from_the_leaving_atom": 104}, {"atoms": "Ge2–H16", "group": "H", "length_ang": 1.588, "bond_order": 0.95, "charge": -0.13, "angle_from_the_leaving_atom": 100}], "other_changing_bonds": [{"atoms": "O4–O5", "length_ang": 1.5, "bond_order": 0.95}]}, {"point": "the products' complex", "molecules": "GeSi₂H₈O + 7 H₂O", "free_energy_at_25_C_kJ_per_mol": {"ωB97M-V": -392.9, "PBE0-D3(BJ)": -373.6, "r²SCAN-D4": -381.2, "LC-ωPBE-D3(BJ)": -387.1, "ωB97M-V in C-PCM": -379.0}, "energy_without_thermal_terms_by_ωB97M-V_kJ_per_mol": -448.9, "centre": "Ge2", "centre's_charge": 0.63, "centre's_neighbours": [{"atoms": "Ge2–Si3", "group": "SiH₃(O), which leaves", "length_ang": 3.181, "bond_order": 0, "charge": 1.0}, {"atoms": "Ge2–Si1", "group": "SiH₃", "length_ang": 2.395, "bond_order": 0.97, "charge": 0.43}, {"atoms": "Ge2–O4", "group": "O(Si)", "length_ang": 1.86, "bond_order": 0.66, "charge": -0.95, "hydrogen_bonds_accepted": 2}, {"atoms": "Ge2–H15", "group": "H", "length_ang": 1.541, "bond_order": 0.94, "charge": -0.08}, {"atoms": "Ge2–H16", "group": "H", "length_ang": 1.535, "bond_order": 0.95, "charge": -0.07}]}], "barrier": {"at_25_C_kJ_per_mol": {"ωB97M-V": 124.8, "PBE0-D3(BJ)": 123.3, "r²SCAN-D4": 103.8, "LC-ωPBE-D3(BJ)": 149.9, "ωB97M-V in C-PCM": 137.8}, "range_over_the_methods_kJ_per_mol": 46.1, "that_range_as_percent_of_ωB97M-V's_barrier": 37, "by_ωB97M-V_it_runs": "from the separate reactants to saddle 3", "its_parts_by_ωB97M-V_kJ_per_mol": {"energy_in_a_vacuum": 90.3, "the_continuum": -16.9, "zero_point_energy": -0.7, "thermal_enthalpy": -0.5, "minus_T_times_entropy": 52.5}, "the_same_rise_by_the_structures'_B3LYP-D4_kJ_per_mol": 131.1}, "rates": [{"celsius": 25, "barrier_by_ωB97M-V_kJ_per_mol": 124.8, "log10_of_the_rate_per_second_with_1_mol_per_L_of_etchant": {"ωB97M-V": -9.1, "PBE0-D3(BJ)": -8.8, "r²SCAN-D4": -5.4, "LC-ωPBE-D3(BJ)": -13.5, "ωB97M-V in C-PCM": -11.3}, "log10_of_the_dilute_rate_constant_from_the_separate_reactants_by_ωB97M-V_L_per_mol_s": -9.1}, {"celsius": 80, "barrier_by_ωB97M-V_kJ_per_mol": 135.5, "log10_of_the_rate_per_second_with_1_mol_per_L_of_etchant": {"ωB97M-V": -7.2, "PBE0-D3(BJ)": -6.9, "r²SCAN-D4": -4.0, "LC-ωPBE-D3(BJ)": -10.8, "ωB97M-V in C-PCM": -9.1}}], "another_path": {"mechanism": "oxidation in one step", "points": ["the reactants' complex", {"point": "saddle 4", "what": "Between the two ends of its descents, Ge2–O4 forms, Si3–O4 forms, Ge2–Si3 breaks, O4–O5 breaks and H26 moves from O4 to O7.", "unstable_mode_per_cm": "525i", "that_mode_mostly_changes": ["O4–O5", "Ge2–O4"], "free_energy_at_25_C_kJ_per_mol": {"ωB97M-V": 128.4, "PBE0-D3(BJ)": 111.3, "r²SCAN-D4": 78.1, "LC-ωPBE-D3(BJ)": 149.6, "ωB97M-V in C-PCM": 133.6}, "energy_without_thermal_terms_by_ωB97M-V_kJ_per_mol": 79.1, "centre": "Ge2", "centre's_charge": 0.02, "centre's_neighbours": [{"atoms": "Ge2–Si3", "group": "SiH₃(O), which leaves", "length_ang": 2.521, "bond_order": 0.69, "charge": 0.67}, {"atoms": "Ge2–Si1", "group": "SiH₃", "length_ang": 2.396, "bond_order": 1.0, "charge": 0.42, "angle_from_the_leaving_atom": 104}, {"atoms": "Ge2–O4", "group": "O(O)(Si)", "length_ang": 2.608, "bond_order": 0.17, "charge": -0.56, "hydrogen_bonds_accepted": 1, "angle_from_the_leaving_atom": 41}, {"atoms": "Ge2–H15", "group": "H", "length_ang": 1.555, "bond_order": 0.95, "charge": -0.1, "angle_from_the_leaving_atom": 105}, {"atoms": "Ge2–H16", "group": "H", "length_ang": 1.55, "bond_order": 0.95, "charge": -0.09, "angle_from_the_leaving_atom": 126}], "other_changing_bonds": [{"atoms": "Si3–O4", "length_ang": 1.812, "bond_order": 0.46}, {"atoms": "O4–O5", "length_ang": 1.649, "bond_order": 0.78}, {"atoms": "O7–H26", "length_ang": 1.022, "bond_order": 0.67}]}, "the products' complex"], "barrier_at_25_C_kJ_per_mol": {"ωB97M-V": 128.4, "PBE0-D3(BJ)": 111.3, "r²SCAN-D4": 78.1, "LC-ωPBE-D3(BJ)": 149.6, "ωB97M-V in C-PCM": 133.6}}, "net_reaction": {"about": "That bond's reaction with the neutral reagent, between separate molecules in the continuum with no explicit water, each at 1 mol/L but for water, which is pure. The path's own products may differ from these, as by taking up water. Against eight measured equilibria, ωB97M-V's net reactions are 28 kJ/mol (109%) too favourable for the four in which HF replaces a borate's OH, and 6 (47%) off on average for the rest.", "smiles": "OO + [SiH3][GeH2][SiH3] >> O + [SiH3][O][GeH2][SiH3]", "free_energy_at_25_C_kJ_per_mol": {"ωB97M-V": -418.4, "PBE0-D3(BJ)": -397.1, "r²SCAN-D4": -407.7, "LC-ωPBE-D3(BJ)": -411.7, "CCSD(T)": -424.4, "ωB97M-V in C-PCM": -416.4}, "energy_without_thermal_terms_by_ωB97M-V_kJ_per_mol": -433.1}, "starts_in_the_search": 8289, "series": ["Ge–SiH₃, with H or SiH₃ on the centre, in which what changes is the number of SiH₃ groups on the centre", "Ge(SiH₃)–SiH₃, with H or OH on the centre, in which what changes is the number of OH groups on the centre", "Ge(SiH₃)–SiH₃, with H or F on the centre, in which what changes is the number of F groups on the centre", "MH₂ with two M′H₃ groups, one of which leaves, in which what changes is the elements M and M′", "GeH₂(SiH₃)–SiH₃ with each etchant"], "structures_ang": {"the separate cluster": ["Si -1.481 -1.152 -0.720", "Ge -0.502 0.791 0.270", "Si 1.864 0.550 0.514", "H -1.223 -2.344 0.131", "H -2.951 -0.991 -0.875", "H -0.888 -1.396 -2.061", "H -0.806 2.025 -0.609", "H -1.141 1.042 1.655", "H 2.465 1.764 1.126", "H 2.170 -0.618 1.382", "H 2.494 0.328 -0.813"], "the reactants' complex": ["Si -0.081 -0.074 -3.629", "Ge 0.215 -1.932 -2.153", "Si 2.526 -2.286 -1.653", "O -1.475 1.432 -0.643", "O -2.064 2.536 0.074", "O -1.450 -0.676 2.584", "O 1.045 -1.222 1.689", "O -1.255 2.100 2.572", "O 1.118 1.002 0.081", "O 1.491 2.484 2.351", "O -2.941 -0.582 0.298", "H 0.483 -0.412 -4.963", "H 0.632 1.124 -3.115", "H -1.519 0.260 -3.800", "H -0.583 -1.724 -0.853", "H -0.346 -3.200 -2.837", "H 3.147 -1.041 -1.132", "H 3.249 -2.683 -2.890", "H 2.701 -3.363 -0.644", "H -2.454 -0.717 1.148", "H -1.740 2.396 1.016", "H -1.685 -1.198 3.366", "H -0.526 -0.948 2.333", "H 1.735 -1.101 2.359", "H 1.146 -0.453 1.077", "H -0.285 2.274 2.583", "H -1.338 1.123 2.671", "H 0.189 1.171 -0.219", "H 1.665 1.009 -0.718", "H 1.482 2.028 1.475", "H 1.722 3.405 2.156", "H -2.040 0.651 -0.363", "H -2.765 -1.382 -0.221"], "saddle 1": ["Si -2.622 -1.212 -2.766", "Ge -0.401 -1.837 -2.130", "Si 1.153 -0.163 -2.845", "O 1.120 0.289 -0.490", "O 1.966 1.432 -0.178", "O -1.604 -0.695 2.354", "O 1.530 1.782 2.519", "O 0.890 -0.623 3.029", "O -0.925 2.959 2.185", "O -1.235 1.012 0.308", "O 2.044 -1.596 0.994", "H -3.625 -2.243 -2.387", "H -3.006 0.065 -2.105", "H -2.706 -1.004 -4.237", "H -0.401 -2.133 -0.615", "H -0.074 -3.175 -2.841", "H 2.587 -0.321 -2.493", "H 1.170 -0.464 -4.330", "H 0.666 1.238 -2.835", "H -0.319 0.744 -0.050", "H 1.373 -1.113 2.247", "H -1.863 -1.573 2.034", "H -1.574 -0.115 1.546", "H 0.682 2.292 2.480", "H 1.793 1.690 1.570", "H 1.144 0.378 2.888", "H -0.108 -0.690 2.812", "H -0.886 3.842 1.789", "H -1.121 2.343 1.434", "H 2.848 1.146 -0.476", "H -1.832 1.053 -0.453", "H 1.650 -2.429 0.691", "H 1.686 -0.879 0.353"], "intermediate 1": ["Si -2.882 -0.915 -2.657", "Ge -0.547 -1.378 -2.416", "Si 0.730 0.635 -2.779", "O 0.957 0.560 -0.733", "O 1.716 1.703 -0.243", "O -0.873 -1.613 2.294", "O 1.654 -1.156 2.512", "O 1.771 1.378 2.517", "O -0.838 2.055 2.988", "O -1.255 0.568 0.738", "O 2.439 -1.468 0.105", "H -3.340 -0.008 -1.568", "H -3.152 -0.232 -3.951", "H -3.724 -2.142 -2.604", "H -0.177 -2.405 -3.520", "H -0.359 -2.113 -1.067", "H 2.219 0.594 -2.847", "H 0.468 0.623 -4.297", "H 0.126 1.976 -2.512", "H -0.445 0.575 0.144", "H 0.870 1.694 2.782", "H -1.366 -1.495 3.121", "H -1.126 -0.843 1.720", "H 2.003 -1.371 1.563", "H 0.652 -1.375 2.491", "H 1.714 -0.116 2.577", "H 1.806 1.553 1.546", "H -1.101 1.610 2.146", "H -1.038 2.994 2.856", "H 1.147 2.461 -0.475", "H -2.024 0.642 0.153", "H 2.086 -2.273 -0.304", "H 1.889 -0.718 -0.279"], "saddle 2": ["Si -0.675 -3.433 -1.022", "Ge -0.997 -1.236 -2.005", "Si 0.030 1.523 -2.462", "O 0.008 1.348 -0.738", "O 0.531 2.563 -0.034", "O -1.724 -1.285 2.137", "O 0.644 -0.472 2.542", "O 0.259 2.053 2.633", "O 3.072 1.748 0.001", "O -2.365 0.882 0.662", "O 1.826 -0.719 0.227", "H -1.107 -3.472 0.413", "H -1.390 -4.584 -1.657", "H 0.766 -3.835 -0.991", "H -0.918 -1.677 -3.530", "H -2.579 -1.194 -1.884", "H 1.096 0.786 -3.177", "H -1.272 1.472 -3.171", "H 0.439 2.958 -2.545", "H -2.425 1.637 1.267", "H -0.636 2.246 2.954", "H -1.716 -2.066 1.559", "H -2.041 -0.531 1.567", "H 1.145 -0.619 1.672", "H -0.307 -0.868 2.399", "H 0.504 0.548 2.623", "H 0.257 2.295 1.672", "H 3.525 1.856 -0.850", "H 2.822 0.797 0.042", "H 1.514 2.360 -0.031", "H -1.545 1.041 0.141", "H 1.091 -0.529 -0.397", "H 2.168 -1.593 -0.017"], "intermediate 2": ["Si -2.624 -2.139 -2.211", "Ge -0.651 -2.724 -0.928", "Si -0.413 1.361 -2.801", "O -0.046 0.927 -1.193", "O 1.089 0.022 -1.240", "O 0.008 -0.283 2.808", "O 0.468 3.060 0.630", "O 1.566 1.769 2.705", "O 3.030 0.189 0.835", "O -1.721 0.254 0.986", "O 1.566 -1.964 1.692", "H -3.129 -0.769 -1.881", "H -2.343 -2.096 -3.680", "H -3.824 -3.027 -2.081", "H -1.432 -3.253 0.353", "H -0.432 -4.147 -1.601", "H 0.749 2.070 -3.378", "H -0.735 0.149 -3.577", "H -1.579 2.252 -2.622", "H -2.226 1.060 1.180", "H 1.737 2.328 3.478", "H 0.607 -1.022 2.391", "H -0.713 -0.068 2.108", "H 1.083 3.659 0.180", "H 1.172 2.355 2.001", "H 0.330 2.322 0.001", "H 0.602 0.547 2.859", "H 2.397 0.298 0.095", "H 2.698 0.795 1.529", "H 0.647 -0.888 -1.075", "H -1.195 0.465 0.184", "H 1.085 -2.211 0.871", "H 2.229 -1.292 1.386"], "saddle 3": ["Si -2.688 -2.783 -1.211", "Ge -1.284 -1.196 -2.393", "Si -0.064 1.617 -2.568", "O 0.324 0.992 -1.012", "O 1.059 2.000 -0.179", "O 2.777 0.723 3.410", "O 0.265 -0.238 2.899", "O -0.720 1.745 1.716", "O 3.039 0.393 0.671", "O -2.583 0.729 0.249", "O 0.922 -1.314 0.449", "H -2.877 -4.140 -1.817", "H -2.164 -3.045 0.166", "H -4.073 -2.256 -1.007", "H -0.067 -2.175 -2.675", "H -1.968 -1.292 -3.823", "H 0.459 0.846 -3.720", "H -1.476 2.018 -2.750", "H 0.722 2.884 -2.554", "H -3.205 1.369 -0.132", "H -1.498 1.383 1.158", "H 3.046 0.620 2.468", "H 3.373 0.144 3.909", "H -0.339 0.928 2.266", "H 1.157 0.069 3.203", "H 0.459 -0.787 2.102", "H 0.005 1.959 1.043", "H 3.840 0.269 0.138", "H 2.497 -0.422 0.553", "H 1.864 1.467 0.087", "H -2.112 0.342 -0.524", "H 0.773 -2.186 0.055", "H 0.537 -0.664 -0.179"], "the products' complex": ["Si -3.343 -1.454 -1.873", "Ge -1.092 -2.169 -1.474", "Si 0.561 0.045 -3.049", "O -0.022 -0.660 -1.665", "O 0.705 2.838 1.260", "O -1.930 -0.589 2.037", "O 0.984 1.666 3.758", "O 0.718 -0.868 2.799", "O 2.942 1.851 -0.088", "O -1.215 1.231 0.137", "O 1.963 -0.702 0.292", "H -4.230 -2.645 -1.880", "H -3.768 -0.515 -0.808", "H -3.403 -0.779 -3.193", "H -0.543 -3.163 -2.514", "H -0.775 -2.622 -0.042", "H -0.558 0.389 -3.961", "H 1.283 1.273 -2.645", "H 1.488 -0.880 -3.747", "H -0.520 1.815 0.534", "H 1.180 -0.850 1.930", "H -2.199 -1.382 1.550", "H -1.725 0.082 1.333", "H 0.940 0.719 3.460", "H 0.831 2.478 2.170", "H 1.865 1.769 4.147", "H -0.240 -0.842 2.565", "H 2.668 0.907 0.009", "H 2.858 2.034 -1.036", "H 1.518 2.567 0.774", "H -0.737 0.646 -0.483", "H 2.551 -1.444 0.084", "H 1.246 -0.745 -0.382"], "saddle 4": ["Si -1.924 3.846 2.697", "Ge -2.087 2.193 0.971", "Si -1.606 0.019 2.155", "O -0.256 0.335 0.989", "O 1.023 -0.705 1.037", "O 0.140 -3.246 0.622", "O -0.700 -0.069 -1.532", "O 1.184 1.342 -2.561", "O -0.053 -2.470 -1.985", "O 2.626 -2.329 -2.721", "O 2.821 -0.106 -0.999", "H -2.532 5.149 2.308", "H -2.605 3.378 3.934", "H -0.494 4.094 3.030", "H -3.581 2.087 0.552", "H -1.335 2.736 -0.270", "H -1.965 -1.336 1.635", "H -2.918 0.302 2.901", "H -0.711 -0.055 3.351", "H 2.798 -2.103 -3.650", "H 1.147 2.271 -2.287", "H 0.446 -2.341 0.883", "H -0.736 -3.334 1.029", "H -0.010 0.535 -1.991", "H -0.432 -1.060 -1.738", "H -0.571 0.082 -0.529", "H 1.888 0.918 -1.994", "H 0.883 -2.470 -2.293", "H -0.018 -2.857 -1.072", "H 1.394 -0.449 1.900", "H 3.153 -3.128 -2.556", "H 2.196 -0.312 -0.263", "H 2.833 -0.917 -1.553"]}, "run_times": ["search by a learned potential (OrbMol-v2) plus a model of solvation (33 atoms): 776 s on 32 vCPUs (Intel Xeon).", "convergence of saddles, with the descents to their ends, by B3LYP-D4 in C-PCM water, in PySCF, 5 runs (33 atoms): 903 to 1,747 s each on 16 vCPUs (AMD EPYC).", "relaxation of the lowest candidates by B3LYP-D4 in C-PCM water, in PySCF, 4 runs (33 atoms): 552 to 694 s each on 16 vCPUs (AMD EPYC, Intel Xeon).", "vibrations by B3LYP-D4 in C-PCM water, in PySCF, 8 runs (33 atoms): 730 to 1,143 s each on 32 vCPUs (AMD EPYC, Intel Xeon).", "def2-TZVPD single points in PySCF, in four functionals in SMD water, and in ωB97M-V also in C-PCM and a vacuum, 11 runs (33 atoms): 655 to 999 s each on 8 vCPUs (AMD EPYC, Intel Xeon).", "search by a learned potential (OrbMol-v2) plus a model of solvation, 5 runs (11 to 33 atoms): 19 to 1,036 s each on 16 vCPUs (AMD EPYC).", "relaxed scan of a bond by B3LYP-D4 in C-PCM water, in PySCF (33 atoms): 283 s on 16 vCPUs (Intel Xeon).", "relaxation of the lowest candidates by B3LYP-D4 in C-PCM water, in PySCF, 4 runs (3 to 12 atoms): 17 to 159 s each on 4 vCPUs (AMD EPYC).", "vibrations by B3LYP-D4 in C-PCM water, in PySCF, 4 runs (3 to 12 atoms): 7 to 196 s each on 4 vCPUs (AMD EPYC).", "relaxation of the lowest candidates by B3LYP-D4 in C-PCM water, in PySCF (22 atoms): 221 s on 8 vCPUs (AMD EPYC).", "vibrations by B3LYP-D4 in C-PCM water, in PySCF (22 atoms): 332 s on 16 vCPUs (AMD EPYC).", "search by a learned potential (OrbMol-v2) plus a model of solvation, 2 runs (3 to 4 atoms): 10 to 60 s each on 4 vCPUs (AMD EPYC).", "def2-TZVPD single points in PySCF, in four functionals in SMD water, and in ωB97M-V also in C-PCM and a vacuum, 5 runs (3 to 22 atoms): 18 to 386 s each on 4 vCPUs (AMD EPYC, Intel Xeon)."]}